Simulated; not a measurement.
{"series": "Core levels after adsorption of MoO2Cl2 on hydroxylated HfO₂", "what_changes": "its form and face", "about": "These values are gathered from the members' own records, and the series may have further members that aren't given here. A pair of members is compared in the methods that have both. The methods disagree on it if two put it in opposite orders, each by more than any stated margin, and it's otherwise too close to tell if one is within that margin. Signs are counted likewise. A percentage is null where the mean size is within the margin. Agreement between methods doesn't show that they're right.", "quantities": [{"quantity": "Mo 3d5/2 binding energy from the clean face's vacuum level, in eV", "methods_and_checks": ["Plane-wave PAW DFT in VASP 6.6.1, as the difference of total energies with and without a core hole, corrected on a surface for the hole's periodic images. Each functional takes the same structure, which r²SCAN+rVV10 in our DFT code relaxed, mostly from a learned potential's proposal. Each element's binding energies are tied to one measured line, so the functionals' agreement on their size shows little, and it's their changes between members that test them. The runs have a frozen core, and on our test molecules r²SCAN's 2p shifts of Al, Si, P and S were on average 6 to 7% larger than all-electron PySCF's, by up to 0.6 eV, and some metals' were off by as large a share or more. A small shift whose initial- and final-state parts nearly cancel can be off by a larger one. A member with unlike atoms of an element gives the sort that its note names. Unless the quantity names an element, that atom can be of another element from one member to the next, as the one that binds comes first. Outside metals each face has its own zero, its vacuum level, so a change of binding energy between faces includes that of their potentials, and spectra wouldn't show it as it stands. Members can differ in their site and coverage, and their own records have the known errors."], "members": [{"member": "hydroxylated monoclinic HfO₂(-111), with 2.3 terminal OH and 2.3 bridging OH per nm²", "note": "3d5/2 of Mo in MoO2Cl2, bonded to 2 O and 2 Cl, and to 2 O of the surface; its own record has a doubt; its sort is unchecked against measurements. Its energy was slow to settle, probably as electrons drifted into a level that the hole pulls down, so every functional's value may include some or all of that transfer.", "r²SCAN": 237.53, "HSE06": 238.32, "PBEsol": 237.0}, {"member": "hydroxylated monoclinic HfO₂(001), with 7.6 bridging OH per nm²", "note": "3d5/2 of Mo in MoO2Cl2, bonded to 2 O and 2 Cl, and to O of the surface; its own record has a doubt; its sort is unchecked against measurements. Its energy was slow to settle, probably as electrons drifted into a level that the hole pulls down, so every functional's value may include some or all of that transfer.", "r²SCAN": 237.91, "HSE06": 238.73}, {"member": "amorphous HfO₂ with 6.7 OH per nm²", "note": "3d5/2 of Mo in MoO2Cl2, bonded to 2 O and 2 Cl, and to 2 O of the surface; its own record has a doubt; its sort is unchecked against measurements. Its energy was slow to settle, probably as electrons drifted into a level that the hole pulls down, so every functional's value may include some or all of that transfer. Its values, but for PBEsol's, are from a second start, which stops sooner, with less transfer of electrons, and where a transfer is real the first may be the better.", "HSE06": 238.2, "PBEsol": 236.78}]}, {"quantity": "shift from free MoO2Cl2's Mo bonded to 2 O and 2 Cl, in eV", "methods_and_checks": ["Plane-wave PAW DFT in VASP 6.6.1, as the difference of total energies with and without a core hole, corrected on a surface for the hole's periodic images. Each functional takes the same structure, which r²SCAN+rVV10 in our DFT code relaxed, mostly from a learned potential's proposal. Each element's binding energies are tied to one measured line, so the functionals' agreement on their size shows little, and it's their changes between members that test them. The runs have a frozen core, and on our test molecules r²SCAN's 2p shifts of Al, Si, P and S were on average 6 to 7% larger than all-electron PySCF's, by up to 0.6 eV, and some metals' were off by as large a share or more. A small shift whose initial- and final-state parts nearly cancel can be off by a larger one. A member with unlike atoms of an element gives the sort that its note names. Unless the quantity names an element, that atom can be of another element from one member to the next, as the one that binds comes first. Outside metals each face has its own zero, its vacuum level, so a change of binding energy between faces includes that of their potentials, and spectra wouldn't show it as it stands. Members can differ in their site and coverage, and their own records have the known errors."], "members": [{"member": "hydroxylated monoclinic HfO₂(-111), with 2.3 terminal OH and 2.3 bridging OH per nm²", "note": "3d5/2 of Mo in MoO2Cl2, bonded to 2 O and 2 Cl, and to 2 O of the surface; counted from free MoO2Cl2's Mo bonded to 2 O and 2 Cl; its own record has a doubt; its sort is unchecked against measurements. Its energy was slow to settle, probably as electrons drifted into a level that the hole pulls down, so every functional's value may include some or all of that transfer.", "r²SCAN": -2.09, "HSE06": -1.95, "PBEsol": -2.14}, {"member": "hydroxylated monoclinic HfO₂(001), with 7.6 bridging OH per nm²", "note": "3d5/2 of Mo in MoO2Cl2, bonded to 2 O and 2 Cl, and to O of the surface; counted from free MoO2Cl2's Mo bonded to 2 O and 2 Cl; its own record has a doubt; its sort is unchecked against measurements. Its energy was slow to settle, probably as electrons drifted into a level that the hole pulls down, so every functional's value may include some or all of that transfer.", "r²SCAN": -1.7, "HSE06": -1.54, "PBEsol": -1.77}, {"member": "amorphous HfO₂ with 6.7 OH per nm²", "note": "3d5/2 of Mo in MoO2Cl2, bonded to 2 O and 2 Cl, and to 2 O of the surface; counted from free MoO2Cl2's Mo bonded to 2 O and 2 Cl; its own record has a doubt; its sort is unchecked against measurements. Its energy was slow to settle, probably as electrons drifted into a level that the hole pulls down, so every functional's value may include some or all of that transfer. Its values, but for PBEsol's, are from a second start, which stops sooner, with less transfer of electrons, and where a transfer is real the first may be the better.", "HSE06": -2.07, "PBEsol": -2.37}]}, {"quantity": "Cl 2p3/2 binding energy from the clean face's vacuum level, in eV", "methods_and_checks": ["Plane-wave PAW DFT in VASP 6.6.1, as the difference of total energies with and without a core hole, corrected on a surface for the hole's periodic images. Each functional takes the same structure, which r²SCAN+rVV10 in our DFT code relaxed, mostly from a learned potential's proposal. Each element's binding energies are tied to one measured line, so the functionals' agreement on their size shows little, and it's their changes between members that test them. The runs have a frozen core, and on our test molecules r²SCAN's 2p shifts of Al, Si, P and S were on average 6 to 7% larger than all-electron PySCF's, by up to 0.6 eV, and some metals' were off by as large a share or more. A small shift whose initial- and final-state parts nearly cancel can be off by a larger one. A member with unlike atoms of an element gives the sort that its note names. Unless the quantity names an element, that atom can be of another element from one member to the next, as the one that binds comes first. Outside metals each face has its own zero, its vacuum level, so a change of binding energy between faces includes that of their potentials, and spectra wouldn't show it as it stands. Members can differ in their site and coverage, and their own records have the known errors."], "members": [{"member": "hydroxylated monoclinic HfO₂(-111), with 2.3 terminal OH and 2.3 bridging OH per nm²", "note": "2p3/2 of Cl in MoO2Cl2, bonded to Mo, and to Hf of the surface; its sort is unchecked against measurements", "r²SCAN": 203.73, "HSE06": 203.78, "PBEsol": 203.75}, {"member": "hydroxylated monoclinic HfO₂(001), with 7.6 bridging OH per nm²", "note": "2p3/2 of Cl in MoO2Cl2, bonded to Mo, and to Hf of the surface; its sort is unchecked against measurements", "r²SCAN": 203.51, "HSE06": 203.56, "PBEsol": 203.55}, {"member": "amorphous HfO₂ with 6.7 OH per nm²", "note": "2p3/2 of Cl in MoO2Cl2, bonded to Mo; the mean of 1 at 203.14 and 1 at 203.60 in r²SCAN; its sort is unchecked against measurements", "r²SCAN": 203.37, "HSE06": 203.46, "PBEsol": 203.38}], "agreement": {"margin": 0.1, "all methods": {"on_each_member's_sign": {"agree": 3, "disagree": 0}, "on_each_pair's_order": {"agree": 2, "disagree": 0, "too_close_to_tell": 1}}, "HSE06 against r²SCAN": {"on_each_member's_sign": {"agree": 3, "disagree": 0}, "on_each_pair's_order": {"agree": 2, "disagree": 0, "too_close_to_tell": 1}, "mean_difference": 0.0633, "mean_absolute_difference_as_percent_of_the_mean_size": 0.0, "mean_absolute_difference_in_changes_between_members_as_percent_of_their_mean_size": 11.1}, "PBEsol against r²SCAN": {"on_each_member's_sign": {"agree": 3, "disagree": 0}, "on_each_pair's_order": {"agree": 3, "disagree": 0}, "mean_difference": 0.0233, "mean_absolute_difference_as_percent_of_the_mean_size": 0.0, "mean_absolute_difference_in_changes_between_members_as_percent_of_their_mean_size": 8.3}}}, {"quantity": "shift from free MoO2Cl2's Cl bonded to Mo, in eV", "methods_and_checks": ["Plane-wave PAW DFT in VASP 6.6.1, as the difference of total energies with and without a core hole, corrected on a surface for the hole's periodic images. Each functional takes the same structure, which r²SCAN+rVV10 in our DFT code relaxed, mostly from a learned potential's proposal. Each element's binding energies are tied to one measured line, so the functionals' agreement on their size shows little, and it's their changes between members that test them. The runs have a frozen core, and on our test molecules r²SCAN's 2p shifts of Al, Si, P and S were on average 6 to 7% larger than all-electron PySCF's, by up to 0.6 eV, and some metals' were off by as large a share or more. A small shift whose initial- and final-state parts nearly cancel can be off by a larger one. A member with unlike atoms of an element gives the sort that its note names. Unless the quantity names an element, that atom can be of another element from one member to the next, as the one that binds comes first. Outside metals each face has its own zero, its vacuum level, so a change of binding energy between faces includes that of their potentials, and spectra wouldn't show it as it stands. Members can differ in their site and coverage, and their own records have the known errors."], "members": [{"member": "hydroxylated monoclinic HfO₂(-111), with 2.3 terminal OH and 2.3 bridging OH per nm²", "note": "2p3/2 of Cl in MoO2Cl2, bonded to Mo, and to Hf of the surface; counted from free MoO2Cl2's Cl bonded to Mo; its sort is unchecked against measurements", "r²SCAN": -2.82, "HSE06": -2.81, "PBEsol": -2.82}, {"member": "hydroxylated monoclinic HfO₂(001), with 7.6 bridging OH per nm²", "note": "2p3/2 of Cl in MoO2Cl2, bonded to Mo, and to Hf of the surface; counted from free MoO2Cl2's Cl bonded to Mo; its sort is unchecked against measurements", "r²SCAN": -3.03, "HSE06": -3.03, "PBEsol": -3.02}, {"member": "amorphous HfO₂ with 6.7 OH per nm²", "note": "2p3/2 of Cl in MoO2Cl2, bonded to Mo; the mean of 1 at -3.40 and 1 at -2.95 in r²SCAN; counted from free MoO2Cl2's Cl bonded to Mo; its sort is unchecked against measurements", "r²SCAN": -3.17, "HSE06": -3.13, "PBEsol": -3.19}], "agreement": {"margin": 0.1, "all methods": {"on_each_member's_sign": {"agree": 3, "disagree": 0}, "on_each_pair's_order": {"agree": 2, "disagree": 0, "too_close_to_tell": 1}}, "HSE06 against r²SCAN": {"on_each_member's_sign": {"agree": 3, "disagree": 0}, "on_each_pair's_order": {"agree": 2, "disagree": 0, "too_close_to_tell": 1}, "mean_difference": 0.0167, "mean_absolute_difference_as_percent_of_the_mean_size": 0.6, "mean_absolute_difference_in_changes_between_members_as_percent_of_their_mean_size": 11.4}, "PBEsol against r²SCAN": {"on_each_member's_sign": {"agree": 3, "disagree": 0}, "on_each_pair's_order": {"agree": 3, "disagree": 0}, "mean_difference": -0.00333, "mean_absolute_difference_as_percent_of_the_mean_size": 0.3, "mean_absolute_difference_in_changes_between_members_as_percent_of_their_mean_size": 8.6}}}, {"quantity": "O 1s binding energy from the clean face's vacuum level, in eV", "methods_and_checks": ["Plane-wave PAW DFT in VASP 6.6.1, as the difference of total energies with and without a core hole, corrected on a surface for the hole's periodic images. Each functional takes the same structure, which r²SCAN+rVV10 in our DFT code relaxed, mostly from a learned potential's proposal. Each element's binding energies are tied to one measured line, so the functionals' agreement on their size shows little, and it's their changes between members that test them. The runs have a frozen core, and on our test molecules r²SCAN's 2p shifts of Al, Si, P and S were on average 6 to 7% larger than all-electron PySCF's, by up to 0.6 eV, and some metals' were off by as large a share or more. A small shift whose initial- and final-state parts nearly cancel can be off by a larger one. A member with unlike atoms of an element gives the sort that its note names. Unless the quantity names an element, that atom can be of another element from one member to the next, as the one that binds comes first. Outside metals each face has its own zero, its vacuum level, so a change of binding energy between faces includes that of their potentials, and spectra wouldn't show it as it stands. Members can differ in their site and coverage, and their own records have the known errors."], "members": [{"member": "hydroxylated monoclinic HfO₂(-111), with 2.3 terminal OH and 2.3 bridging OH per nm²", "note": "1s of O in MoO2Cl2, bonded to Mo, and to Hf of the surface; its sort is unchecked against measurements", "r²SCAN": 535.92, "HSE06": 535.96, "PBEsol": 536.0}, {"member": "hydroxylated monoclinic HfO₂(001), with 7.6 bridging OH per nm²", "note": "1s of O in MoO2Cl2, bonded to Mo, and to Hf of the surface; its sort is unchecked against measurements", "r²SCAN": 536.12, "HSE06": 536.18, "PBEsol": 536.18}, {"member": "amorphous HfO₂ with 6.7 OH per nm²", "note": "1s of O in MoO2Cl2, bonded to Mo, and to Hf of the surface; its sort is unchecked against measurements", "r²SCAN": 535.55, "HSE06": 535.61, "PBEsol": 535.59}], "agreement": {"margin": 0.1, "all methods": {"on_each_member's_sign": {"agree": 3, "disagree": 0}, "on_each_pair's_order": {"agree": 3, "disagree": 0}}, "HSE06 against r²SCAN": {"on_each_member's_sign": {"agree": 3, "disagree": 0}, "on_each_pair's_order": {"agree": 3, "disagree": 0}, "mean_difference": 0.0533, "mean_absolute_difference_as_percent_of_the_mean_size": 0.0, "mean_absolute_difference_in_changes_between_members_as_percent_of_their_mean_size": 3.5}, "PBEsol against r²SCAN": {"on_each_member's_sign": {"agree": 3, "disagree": 0}, "on_each_pair's_order": {"agree": 3, "disagree": 0}, "mean_difference": 0.06, "mean_absolute_difference_as_percent_of_the_mean_size": 0.0, "mean_absolute_difference_in_changes_between_members_as_percent_of_their_mean_size": 7.0}}}, {"quantity": "shift from free MoO2Cl2's O bonded to Mo, in eV", "methods_and_checks": ["Plane-wave PAW DFT in VASP 6.6.1, as the difference of total energies with and without a core hole, corrected on a surface for the hole's periodic images. Each functional takes the same structure, which r²SCAN+rVV10 in our DFT code relaxed, mostly from a learned potential's proposal. Each element's binding energies are tied to one measured line, so the functionals' agreement on their size shows little, and it's their changes between members that test them. The runs have a frozen core, and on our test molecules r²SCAN's 2p shifts of Al, Si, P and S were on average 6 to 7% larger than all-electron PySCF's, by up to 0.6 eV, and some metals' were off by as large a share or more. A small shift whose initial- and final-state parts nearly cancel can be off by a larger one. A member with unlike atoms of an element gives the sort that its note names. Unless the quantity names an element, that atom can be of another element from one member to the next, as the one that binds comes first. Outside metals each face has its own zero, its vacuum level, so a change of binding energy between faces includes that of their potentials, and spectra wouldn't show it as it stands. Members can differ in their site and coverage, and their own records have the known errors."], "members": [{"member": "hydroxylated monoclinic HfO₂(-111), with 2.3 terminal OH and 2.3 bridging OH per nm²", "note": "1s of O in MoO2Cl2, bonded to Mo, and to Hf of the surface; counted from free MoO2Cl2's O bonded to Mo; its sort is unchecked against measurements", "r²SCAN": -2.47, "HSE06": -2.48, "PBEsol": -2.47}, {"member": "hydroxylated monoclinic HfO₂(001), with 7.6 bridging OH per nm²", "note": "1s of O in MoO2Cl2, bonded to Mo, and to Hf of the surface; counted from free MoO2Cl2's O bonded to Mo; its sort is unchecked against measurements", "r²SCAN": -2.27, "HSE06": -2.26, "PBEsol": -2.29}, {"member": "amorphous HfO₂ with 6.7 OH per nm²", "note": "1s of O in MoO2Cl2, bonded to Mo, and to Hf of the surface; counted from free MoO2Cl2's O bonded to Mo; its sort is unchecked against measurements", "r²SCAN": -2.85, "HSE06": -2.84, "PBEsol": -2.87}], "agreement": {"margin": 0.1, "all methods": {"on_each_member's_sign": {"agree": 3, "disagree": 0}, "on_each_pair's_order": {"agree": 3, "disagree": 0}}, "HSE06 against r²SCAN": {"on_each_member's_sign": {"agree": 3, "disagree": 0}, "on_each_pair's_order": {"agree": 3, "disagree": 0}, "mean_difference": 0.00333, "mean_absolute_difference_as_percent_of_the_mean_size": 0.4, "mean_absolute_difference_in_changes_between_members_as_percent_of_their_mean_size": 3.4}, "PBEsol against r²SCAN": {"on_each_member's_sign": {"agree": 3, "disagree": 0}, "on_each_pair's_order": {"agree": 3, "disagree": 0}, "mean_difference": -0.0133, "mean_absolute_difference_as_percent_of_the_mean_size": 0.5, "mean_absolute_difference_in_changes_between_members_as_percent_of_their_mean_size": 3.4}}}, {"quantity": "shift from the substrate's own line, of a surface atom that the species has changed, in eV", "methods_and_checks": ["Plane-wave PAW DFT in VASP 6.6.1, as the difference of total energies with and without a core hole, corrected on a surface for the hole's periodic images. Each functional takes the same structure, which r²SCAN+rVV10 in our DFT code relaxed, mostly from a learned potential's proposal. Each element's binding energies are tied to one measured line, so the functionals' agreement on their size shows little, and it's their changes between members that test them. The runs have a frozen core, and on our test molecules r²SCAN's 2p shifts of Al, Si, P and S were on average 6 to 7% larger than all-electron PySCF's, by up to 0.6 eV, and some metals' were off by as large a share or more. A small shift whose initial- and final-state parts nearly cancel can be off by a larger one. A member with unlike atoms of an element gives the sort that its note names. Unless the quantity names an element, that atom can be of another element from one member to the next, as the one that binds comes first. Outside metals each face has its own zero, its vacuum level, so a change of binding energy between faces includes that of their potentials, and spectra wouldn't show it as it stands. Members can differ in their site and coverage, and their own records have the known errors."], "members": [{"member": "hydroxylated monoclinic HfO₂(-111), with 2.3 terminal OH and 2.3 bridging OH per nm²", "note": "4f7/2 of surface Hf bonded to 6 O, and to O of the species; its sort is unchecked against measurements", "r²SCAN": 0.08, "HSE06": 0.09, "PBEsol": 0.07}, {"member": "hydroxylated monoclinic HfO₂(001), with 7.6 bridging OH per nm²", "note": "4f7/2 of surface Hf bonded to 6 O, and to O of the species; its sort is unchecked against measurements", "r²SCAN": 0.38, "HSE06": 0.4, "PBEsol": 0.36}, {"member": "amorphous HfO₂ with 6.7 OH per nm²", "note": "4f7/2 of surface Hf bonded to 6 O, and to O of the species; its sort is unchecked against measurements", "r²SCAN": 0.58, "HSE06": 0.61, "PBEsol": 0.52}], "agreement": {"margin": 0.1, "all methods": {"on_each_member's_sign": {"agree": 2, "disagree": 0, "too_close_to_tell": 1}, "on_each_pair's_order": {"agree": 3, "disagree": 0}}, "HSE06 against r²SCAN": {"on_each_member's_sign": {"agree": 2, "disagree": 0, "too_close_to_tell": 1}, "on_each_pair's_order": {"agree": 3, "disagree": 0}, "mean_difference": 0.02, "mean_absolute_difference_as_percent_of_the_mean_size": 5.8, "mean_absolute_difference_in_changes_between_members_as_percent_of_their_mean_size": 4.0}, "PBEsol against r²SCAN": {"on_each_member's_sign": {"agree": 2, "disagree": 0, "too_close_to_tell": 1}, "on_each_pair's_order": {"agree": 3, "disagree": 0}, "mean_difference": -0.03, "mean_absolute_difference_as_percent_of_the_mean_size": 8.7, "mean_absolute_difference_in_changes_between_members_as_percent_of_their_mean_size": 10.0}}}]}